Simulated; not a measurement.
{"formula": "Ba7H12Cl2", "space_group": "P-6", "property": "effective masses", "method": {"name": "r²SCAN without spin–orbit coupling or phonons, as the bare bands' conductivity masses, averaged over each edge's carriers at 300 K", "program": "The DFT code and BoltzTraP2 26.3.1", "known_error": "We have no test on bands as narrow as its holes', whose masses depend strongly on the functional, and whose real carriers often hop as small polarons, while in our tests the electrons' masses of 12 semiconductors were 8% off HSE06's."}, "notes": ["A carrier's mass is the harmonic mean over directions.", "The distance to the next band is the least at one k-point, among the states within 0.1 eV of the edge.", "The remaining notes are on the crystal's structure and ground state.", "The gap in r²SCAN is typically 20 to 30% too narrow, by our tests."], "values": {"electron_mass_mₑ": 1.7, "electron_masses_by_direction_mₑ": {"in the ab plane": 6.5, "along c": 0.7}, "electron_density_of_states_mass_mₑ": 4.3, "effective_density_of_conduction_states_at_300_K_per_cm3": 2.2e+20, "conduction_bottom_at": "M", "distance_to_the_next_conduction_band_eV": 0.04, "hole_mass_mₑ": 3.7, "hole_masses_by_direction_mₑ": {"in the ab plane": 35, "along c": 1.3}, "hole_density_of_states_mass_mₑ": 6.7, "effective_density_of_valence_states_at_300_K_per_cm3": 4.4e+20, "valence_top_at": "M", "distance_to_the_next_valence_band_eV": 0.0}, "structure": {"cell": {"a": 10.667, "c": 4.224}, "sites": [["Ba", "1a", 0, 0, 0], ["Ba", "3j", 0.4125, 0.11, 0], ["Ba", "3k", 0.1191, 0.7166, 0.5], ["H", "3j", 0.12, 0.277, 0], ["H", "3j", 0.4256, 0.3667, 0], ["H", "3k", 0.049, 0.4389, 0.5], ["H", "3k", 0.2165, 0.1105, 0.5], ["Cl", "1c", "1/3", "2/3", 0], ["Cl", "1f", "2/3", "1/3", 0.5]], "relaxed_in": "r²SCAN", "starting_structure": "a calculated one from the Alexandria database"}, "ground_state": {"method": "r²SCAN", "program": "dft", "energy_above_hull_meV_per_atom": 0, "magnetic_order": "none"}, "run_times": {"this_property": ["r²SCAN single point with band energies, 5 runs (21 atoms, 54 k-points): from 12 s (bands at 122 k-points) to 46 s (bands at 320 k-points) on 16 vCPUs, summing to 2.1 min.", "BoltzTraP2, band interpolation and Boltzmann transport (21 atoms, 9 bands, 330 irreducible k-points): 5 s on 4 vCPUs (AMD EPYC).", "Together these used 33 vCPU-minutes."]}}